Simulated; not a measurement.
{"series": "addition to dangling bonds, as the face changes (reaction: SiCl₂(g) → SiCl₂*; crystal: Ge; cover of the other sites: H)", "what_changes": "the face", "about": "These values are gathered from the members' own records, and the series may have further members that aren't given here. A pair of members is compared in the methods that have both. The methods disagree on it if two put it in opposite orders, each by more than any stated margin, and it's otherwise too close to tell if one is within that margin. Signs are counted likewise. A percentage is null where the mean size is within the margin. Agreement between methods doesn't show that they're right.", "quantities": [{"quantity": "the reaction energy, in eV", "methods_and_checks": ["Plane-wave PAW DFT on slabs in the DFT code, with no zero-point terms. A learned potential proposed the structures, r²SCAN+rVV10 converged them, and any other method is a single point on those. This sort of step missed our check against measurements. Against the measured activation energy of acetylene's sticking on Si(001), with zero-point terms added and the lowest of our mechanisms, r²SCAN+rVV10 was 0.50 eV too low (311% of its size). On the same structures the error was 0.48 eV (302%) in HSE06-D3(BJ), 0.41 eV (255%) in rev-vdW-DF2, 0.01 eV (6%) in RPBE. An apparent activation energy of sticking is only a rough measure of the saddle's energy from the gas. RPBE has no dispersion term, so can put a state that dispersion binds, as it does a large adsorbed molecule, far too high. The methods' agreement is therefore also counted without it. A value “on a cluster” is a hybrid's on the slab, corrected to the named method on a cluster that is cut from it, and so isn't independent of that hybrid's."], "members": [{"member": "(001)-2×1, at the two atoms of one dimer (bare Ge and bare Ge)", "r²SCAN+rVV10": -2.4, "HSE06-D3(BJ)": -2.42, "rev-vdW-DF2": -1.8, "RPBE": -1.27, "ωB97M-V on a cluster": -2.07}, {"member": "(110), at two bonded surface atoms (bare Ge and bare Ge)", "r²SCAN+rVV10": -1.85, "HSE06-D3(BJ)": -1.89, "rev-vdW-DF2": -1.24, "RPBE": -0.72, "ωB97M-V on a cluster": -1.53}], "agreement": {"margin": 0.03, "all methods but RPBE and ωB97M-V on a cluster": {"on_each_member's_sign": {"agree": 2, "disagree": 0}, "on_each_pair's_order": {"agree": 1, "disagree": 0}}, "all methods": {"on_each_member's_sign": {"agree": 2, "disagree": 0}, "on_each_pair's_order": {"agree": 1, "disagree": 0}}, "HSE06-D3(BJ) against r²SCAN+rVV10": {"on_each_member's_sign": {"agree": 2, "disagree": 0}, "on_each_pair's_order": {"agree": 1, "disagree": 0}, "mean_difference": -0.03, "mean_absolute_difference_as_percent_of_the_mean_size": 1.4, "mean_absolute_difference_in_changes_between_members_as_percent_of_their_mean_size": 3.6}, "rev-vdW-DF2 against r²SCAN+rVV10": {"on_each_member's_sign": {"agree": 2, "disagree": 0}, "on_each_pair's_order": {"agree": 1, "disagree": 0}, "mean_difference": 0.605, "mean_absolute_difference_as_percent_of_the_mean_size": 28.5, "mean_absolute_difference_in_changes_between_members_as_percent_of_their_mean_size": 1.8}, "RPBE against r²SCAN+rVV10": {"on_each_member's_sign": {"agree": 2, "disagree": 0}, "on_each_pair's_order": {"agree": 1, "disagree": 0}, "mean_difference": 1.13, "mean_absolute_difference_as_percent_of_the_mean_size": 53.2, "mean_absolute_difference_in_changes_between_members_as_percent_of_their_mean_size": 0.0}, "ωB97M-V on a cluster against r²SCAN+rVV10": {"on_each_member's_sign": {"agree": 2, "disagree": 0}, "on_each_pair's_order": {"agree": 1, "disagree": 0}, "mean_difference": 0.325, "mean_absolute_difference_as_percent_of_the_mean_size": 15.3, "mean_absolute_difference_in_changes_between_members_as_percent_of_their_mean_size": 1.8}}}]}